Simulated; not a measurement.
{"formula": "C24H26Cr", "space_group": "P-1", "property": "orbital make-up of the electronic states", "method": {"name": "r²SCAN+rVV10, with Löwdin's projections of the states", "program": "our DFT code", "known_error": "In our tests on 61 crystals, our DFT code and VASP agreed within 0.05 eV on a centre and 1 point on a share nine times in ten, but another choice of orbitals often changes a share by 10 to 60% of itself, and typically moves a centre by 0.1 eV, or by 0.3 for an early metal's d and 0.7 for a metal's p."}, "notes": ["Our DFT code projects the states on free atoms' orbitals, made orthogonal by Löwdin's method, and our own script averages over energy, so counts and shares are approximate.", "A shell's centre is the mean energy of the middle 80% of its filled states, over all its element's atoms, and its marks are the means around their 10% and 90% points. Its count includes its share of the bonds, so a formally empty shell has one too.", "Energies are from the valence-band top, and states are counted down to −12 eV, or −17 for Cr 3d and C 2p. A shell may have gaps between its marks, so its centre is a mean and needn't be a level. Weight in a distant band can pull a mark far out, and the centre too.", "The shares of the highest filled and the lowest empty state are means over any states that are degenerate with them. Those within 0.3 eV can differ, since a flatter band nearby can outweigh that state.", "The rest of the states lies in shells that aren't named, such as most elements' outer s, or in no orbital, as between the atoms. Most metals' empty p shells aren't projected on, so their neighbours' counts and shares take in part of that weight.", "The remaining notes are on the crystal's structure and ground state.", "Without a U, the gap in r²SCAN+rVV10 of a compound with moments on an open d shell can be several times too narrow.", "r²SCAN+rVV10 can choose the wrong magnetic order, or give one to a crystal that really has none."], "values": {"filled_shells": {"Cr 3d": {"electrons_per_atom": 4.7, "centre_eV": -2.43, "lower_mark_eV": -5.4, "upper_mark_eV": -1.1}, "C 2p": {"electrons_per_atom": 3.1, "centre_eV": -7.08, "lower_mark_eV": -12.2, "upper_mark_eV": -3.4}, "H 1s": {"electrons_per_atom": 0.6, "centre_eV": -7.07, "lower_mark_eV": -9.6, "upper_mark_eV": -4.9}}, "shares_within_0.3_eV_of_the_valence_band_top_percent": {"C 2p": 54, "Cr 3d": 41, "H 1s": 1, "the rest": 4}, "shares_within_0.3_eV_of_the_conduction_band_bottom_percent": {"C 2p": 54, "Cr 3d": 38, "H 1s": 5, "the rest": 4}, "shares_of_the_highest_filled_state_percent": {"C 2p": 54, "Cr 3d": 41, "H 1s": 1, "the rest": 3}, "shares_of_the_lowest_empty_state_percent": {"C 2p": 55, "Cr 3d": 36, "H 1s": 4, "the rest": 4}}, "structure": {"cell": {"a": 7.25, "b": 8.342, "c": 8.544, "alpha": 70.46, "beta": 75.21, "gamma": 71.9}, "sites": [["Cr", "1a", 0, 0, 0], ["C", "2i", 0.1692, 0.1329, 0.2448], ["C", "2i", 0.1777, 0.3547, 0.8446], ["C", "2i", 0.1886, 0.4171, 0.671], ["C", "2i", 0.219, 0.0674, 0.0928], ["C", "2i", 0.2258, 0.1725, 0.9198], ["C", "2i", 0.2443, 0.3016, 0.5699], ["C", "2i", 0.2872, 0.8877, 0.0933], ["C", "2i", 0.2853, 0.0537, 0.8156], ["C", "2i", 0.3069, 0.7371, 0.249], ["C", "2i", 0.2921, 0.1209, 0.6403], ["C", "2i", 0.3166, 0.8768, 0.9254], ["C", "2i", 0.3834, 0.7134, 0.8696], ["H", "2i", 0.0714, 0.0637, 0.3469], ["H", "2i", 0.097, 0.2729, 0.2159], ["H", "2i", 0.135, 0.4452, 0.9212], ["H", "2i", 0.1546, 0.5574, 0.6115], ["H", "2i", 0.1635, 0.7285, 0.3283], ["H", "2i", 0.3752, 0.6127, 0.2183], ["H", "2i", 0.2499, 0.3552, 0.4348], ["H", "2i", 0.3023, 0.1131, 0.2941], ["H", "2i", 0.3173, 0.6094, 0.9587], ["H", "2i", 0.3333, 0.0322, 0.562], ["H", "2i", 0.3452, 0.7368, 0.7467], ["H", "2i", 0.3991, 0.7516, 0.3242], ["H", "2i", 0.4566, 0.338, 0.1419]], "relaxed_in": "r²SCAN+rVV10", "starting_structure": "a measured one from the Crystallography Open Database"}, "ground_state": {"method": "r²SCAN+rVV10", "program": "our DFT code", "energy_above_hull_meV_per_atom": 122, "magnetic_order": "antiferromagnetic"}, "notes_on_the_results": {"notes": ["The remaining notes are on the crystal's structure and ground state.", "The spins lie 7.3 Å or more apart and hardly couple, so they would be paramagnetic at all but the lowest temperatures."]}, "run_times": {"this_property": ["Our DFT code, r²SCAN+rVV10 single point with density of states (102 atoms, 36 k-points, 210-point k-mesh for the density of states, spin-polarised): 3.4 min on 16 vCPUs (AMD EPYC)."]}}